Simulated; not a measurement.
{"formula": "C2H6N2O2", "space_group": "P2_1/c", "property": "effective masses", "method": {"name": "r²SCAN+rVV10 without spin–orbit coupling or phonons, as the bare bands' conductivity masses, averaged over each edge's carriers at 300 K", "program": "The DFT code and BoltzTraP2 26.3.1"}, "notes": ["A carrier's mass is the harmonic mean over directions.", "The distance to the next band is the least at one k-point, among the states within 0.1 eV of the edge.", "Coordinates of k are in the reciprocal axes of the conventional cell.", "The remaining notes are on the crystal's structure and ground state.", "In a crystal of molecules, the gap in r²SCAN+rVV10 was typically 35 to 45% narrower than by G₀W₀ in our tests."], "caution": "Some of these results are doubtful; see the notes after them.", "values": {"electron_mass_mₑ": 2.6, "electron_masses_by_direction_mₑ": {"at 12° from [101]": 2.1, "at 8° from [10−1]": 2.2, "along b": 4.1}, "electron_density_of_states_mass_mₑ": 2.5, "effective_density_of_conduction_states_at_300_K_per_cm3": 9.7e+19, "conduction_bottom_at": "zone-boundary point k = (0.5, 0, 0)", "distance_to_the_next_conduction_band_eV": 0.15, "hole_mass_mₑ": 4.2, "hole_masses_by_direction_mₑ": {"at 7° from [10−1]": 2.6, "along b": 4.6, "at 13° from [101]": 8.4}, "hole_density_of_states_mass_mₑ": 4.8, "effective_density_of_valence_states_at_300_K_per_cm3": 2.6e+20, "valence_top_at": "zone-boundary point k = (0.5, 0, 0)", "distance_to_the_next_valence_band_eV": 0.0}, "structure": {"cell": {"a": 7.229, "b": 6.873, "c": 9.764, "beta": 125.3}, "sites": [["C", "4e", 0.1923, 0.1139, 0.3269], ["C", "4e", 0.2023, 0.627, 0.2701], ["H", "4e", 0.0707, 0.6074, 0.4171], ["H", "4e", 0.1736, 0.7436, 0.1841], ["H", "4e", 0.2086, 0.4897, 0.2168], ["H", "4e", 0.2638, 0.1904, 0.0708], ["H", "4e", 0.3642, 0.6514, 0.3901], ["H", "4e", 0.4923, 0.0356, 0.3715], ["O", "4e", 0.2604, 0.0662, 0.1216], ["O", "4e", 0.2638, 0.1124, 0.4789], ["N", "4e", 0.0267, 0.6262, 0.299], ["N", "4e", 0.3472, 0.1129, 0.2886]], "relaxed_in": "r²SCAN+rVV10", "starting_structure": "a measured one from the Crystallography Open Database"}, "ground_state": {"method": "r²SCAN+rVV10", "program": "dft", "energy_above_hull_meV_per_atom": 257, "magnetic_order": "none"}, "notes_on_the_results": {"on_the_method": {"known_error": "We have no test on crystals of molecules or on bands as narrow as its holes', whose masses depend strongly on the functional, and whose real carriers often hop as small polarons."}}, "run_times": {"this_property": ["r²SCAN+rVV10 single point with band energies, 5 runs (48 atoms, 24 k-points): from 14 s (bands at 40 k-points) to 49 s (bands at 262 k-points) on 16 vCPUs, summing to 2.7 min.", "BoltzTraP2, band interpolation and Boltzmann transport (48 atoms, 8 bands, 504 irreducible k-points): 4 s on 4 vCPUs (AMD EPYC).", "Together these used 44 vCPU-minutes."]}}